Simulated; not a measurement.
{"formula": "RbTlCoBr4", "space_group": "P2_1/m", "property": "electric field gradients and quadrupole couplings", "method": {"name": "r²SCAN+U+rVV10 (U = 2.3 eV on Co)", "program": "dft", "known_error": "In our tests on 74 crystals, none a known magnet or with a U, 83 quadrupole couplings lay typically 10% from the measured ones, but small ones can be far off, and in four salts with nearly degenerate d orbitals Fe's Mössbauer splittings were mostly 1.6 to 3 times too large."}, "notes": ["The gradients are for atoms at rest. Vzz is the tensor's principal value of largest size. A coupling is the size of eQVzz/h, for the isotope's tabulated quadrupole moment Q (Stone, IAEA, INDC(NDS)-0833, 2021). A site's number counts its element's sites in the structure's order.", "Spin–orbit coupling is left out, which can move the gradients at and beside Tl. In our tests it moved some heavy elements' by next to nothing, and Bi's in Bi₂Se₃ by over half.", "We haven't compared a gradient at Tl with measurement, so the known error doesn't cover it.", "The gradients are those of the magnetic state, whose order, uneven filling of the orbitals or slight distortion can give a site a gradient or an asymmetry that the structure's symmetry forbids. Where it makes a site's atoms differ, the largest is given. An NQR line leaves out the hyperfine field of that order, which would split it.", "The remaining notes are on the crystal's structure and ground state.", "In our tests on five chlorides and bromides, the gap in r²SCAN with a U was up to 1.5 eV too narrow.", "r²SCAN+U+rVV10 can choose the wrong magnetic order, or give one to a crystal that really has none."], "caution": "The crystal's structure or ground state is in some doubt; see the notes after the results.", "structure": {"cell": {"a": 7.079, "b": 7.313, "c": 9.435, "beta": 109.57}, "sites": [["Rb", "2e", 0.1992, 0.25, 0.035], ["Tl", "2e", 0.2938, 0.25, 0.5829], ["Co", "2e", 0.7995, 0.25, 0.2226], ["Br", "2e", 0.5746, 0.25, 0.3641], ["Br", "2e", 0.6417, 0.25, 0.951], ["Br", "4f", 0.0255, -0.0059, 0.291]], "relaxed_in": "r²SCAN+U+rVV10 (U = 2.3 eV on Co)", "starting_structure": "a calculated one from the Alexandria database"}, "values": {"sites": {"Rb": {"Vzz_1e21_V_per_m2": -3.0, "asymmetry": 0.32, "isotope": "87Rb", "quadrupole_coupling_size_MHz": 9.7, "highest_NQR_line_MHz": 4.93}, "Tl": {"Vzz_1e21_V_per_m2": -2.61, "asymmetry": 0.08}, "Co": {"Vzz_1e21_V_per_m2": 1.04, "asymmetry": 0.48, "isotope": "59Co", "quadrupole_coupling_size_MHz": 10.6, "highest_NQR_line_MHz": 2.21}, "Br1": {"Vzz_1e21_V_per_m2": 20.6, "asymmetry": 0.32, "Vzz_axis": "towards a neighbouring Co", "isotope": "79Br", "quadrupole_coupling_size_MHz": 154, "highest_NQR_line_MHz": 78.3}, "Br2": {"Vzz_1e21_V_per_m2": 18.2, "asymmetry": 0.09, "Vzz_axis": "towards a neighbouring Co", "isotope": "79Br", "quadrupole_coupling_size_MHz": 136, "highest_NQR_line_MHz": 68.2}, "Br3": {"Vzz_1e21_V_per_m2": 13.2, "asymmetry": 0.09, "Vzz_axis": "towards a neighbouring Co", "isotope": "79Br", "quadrupole_coupling_size_MHz": 98.2, "highest_NQR_line_MHz": 49.2}}}, "ground_state": {"method": "r²SCAN+U+rVV10", "program": "dft", "energy_above_hull_meV_per_atom": 8, "magnetic_order": "antiferromagnetic"}, "notes_on_the_results": {"notes": ["By Löwdin's projections, Br1's p orbital along the axis of Vzz holds 1.73 electrons, and the two across it 1.91 each on average; Br2's p orbital along the axis of Vzz holds 1.76 electrons, and the two across it 1.93 each on average; Br3's p orbital along the axis of Vzz holds 1.78 electrons, and the two across it 1.87 each on average. These counts move charge from anions to cations, so they compare only between sites with like neighbours, and to about 0.03 electron. In our tests an imbalance of under 0.2 electron followed the gradient poorly.", "The remaining notes are on the crystal's structure and ground state.", "The electrons with a U may settle in several states, and this is the lowest that a search found in this cell."]}, "run_times": {"this_property": ["r²SCAN+U+rVV10 single point with electric field gradients (28 atoms, 54 k-points, spin-polarised): 4.5 min on 16 vCPUs (Intel Xeon).", "r²SCAN+U+rVV10 single point (28 atoms, 54 k-points, spin-polarised): 2.4 min on 16 vCPUs (Intel Xeon).", "Together these used 1.8 vCPU-hours."]}}